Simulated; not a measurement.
{"formula": "Zr2Ni3AgAl2", "space_group": "P3m1", "property": "orbital make-up of the electronic states", "method": {"name": "r²SCAN, with Löwdin's projections of the states", "program": "our DFT code", "known_error": "In our tests on 61 crystals, our DFT code and VASP agreed within 0.05 eV on a centre and 1 point on a share nine times in ten, but another choice of orbitals often changes a share by 10 to 60% of itself, and typically moves a centre by 0.1 eV, or by 0.3 for an early metal's d and 0.7 for a metal's p."}, "notes": ["Our DFT code projects the states on free atoms' orbitals, made orthogonal by Löwdin's method, and our own script averages over energy, so counts and shares are approximate.", "A shell's centre is the mean energy of the middle 80% of its filled states, over all its element's atoms, and its marks are the means around their 10% and 90% points. Its count includes its share of the bonds, so a formally empty shell has one too.", "Energies are from the Fermi level, and states are counted down to −12 eV, or −17 for Zr 4d and Al 3p. A shell may have gaps between its marks, so its centre is a mean and needn't be a level. Weight in a distant band can pull a mark far out, and the centre too.", "Densities of states are of both spins, and are converged to about 5%, except beside narrow peaks and in dips. Those at the Fermi level are averaged over about 0.1 eV, so beside a steep edge they take in its tail.", "The rest of the states lies in shells that aren't named, such as most elements' outer s, or in no orbital, as between the atoms. Most metals' empty p shells aren't projected on, so their neighbours' counts and shares take in part of that weight."], "structure": {"cell": {"a": 4.163, "c": 8.25}, "sites": [["Zr", "1a", 0, 0, 0], ["Zr", "1b", "1/3", "2/3", 0.4668], ["Ni", "1a", 0, 0, 0.3116], ["Ni", "1a", 0, 0, 0.6418], ["Ni", "1b", "1/3", "2/3", 0.1481], ["Ag", "1b", "1/3", "2/3", 0.8159], ["Al", "1c", "2/3", "1/3", 0.2345], ["Al", "1c", "2/3", "1/3", 0.689]], "relaxed_in": "r²SCAN", "starting_structure": "a calculated one from the Open Quantum Materials Database"}, "values": {"filled_shells": {"Zr 4d": {"electrons_per_atom": 3.1, "centre_eV": -2.34, "lower_mark_eV": -5.4, "upper_mark_eV": -0.4}, "Ni 3d": {"electrons_per_atom": 8.8, "centre_eV": -2.14, "lower_mark_eV": -3.3, "upper_mark_eV": -1.2}, "Ag 4d": {"electrons_per_atom": 9.6, "centre_eV": -5.84, "lower_mark_eV": -6.5, "upper_mark_eV": -4.4}, "Al 3p": {"electrons_per_atom": 2.6, "centre_eV": -2.91, "lower_mark_eV": -6.0, "upper_mark_eV": -0.4}}, "states_at_the_fermi_level_per_eV_per_atom": 0.32, "mean_states_per_eV_per_atom_in_ranges_from_the_fermi_level": {"−1.5 to 0 eV": 0.82, "−0.3 to 0 eV": 0.57, "0 to 0.3 eV": 0.38, "0 to 1.5 eV": 0.41}, "shares_at_the_fermi_level_percent": {"Zr 4d": 40, "Ni 3d": 26, "Al 3p": 20, "Ag 4d": 2, "the rest": 13}, "states_at_the_fermi_level_per_eV_per_atom_of_its_element": {"Zr 4d": 0.51, "Ni 3d": 0.23, "Ag 4d": 0.042, "Al 3p": 0.25}}, "ground_state": {"method": "r²SCAN", "program": "our DFT code", "energy_above_hull_meV_per_atom": 72, "magnetic_order": "none"}, "notes_on_the_results": {"notes": ["Within 1.5 eV of the Fermi level the density of states, per eV and atom and averaged over about 0.1 eV, is highest (2.14) at the lower end of that range. Within 1.5 eV of the Fermi level it is lowest (0.23) at +1.35 eV."]}, "run_times": {"this_property": ["Our DFT code, r²SCAN single point with density of states (8 atoms, 500 k-points, 2,592-point k-mesh for the density of states): 26 s on 16 vCPUs (AMD EPYC)."]}}